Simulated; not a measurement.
{"formula": "Sr3CaHf4O12", "space_group": "Pm", "property": "Seebeck coefficient against doping and temperature", "of": {"carriers": "holes"}, "method": {"name": "Boltzmann equation at a constant relaxation time, on HSE06's bands with spin–orbit coupling, as our own script fitted them to its levels and r²SCAN's", "program": "The DFT code and BoltzTraP2 26.3.1", "known_error": "In our only tests with gaps over 1 eV in r²SCAN, on three oxides and TiCoSb, whose gaps reach 2.2 eV, it fell short of all 14 measured coefficients, typically by a third. Our checks add no k-points between the lines that a note describes, so a value can occasionally be off by several times what they show, above all where many bands cross near an edge, as in a supercell."}, "notes": ["Each mass is that of one parabolic band with as many holes and the same conductivity or Seebeck coefficient.", "The values without an axis are for grains of all orientations side by side. In so low a symmetry the axes are the conductivity's principal ones, which are found anew at each doping and temperature.", "While one sign of carrier conducts, the coefficient depends on how the relaxation time changes with energy, and not on its length. The second set of values has scattering in proportion to the density of states, which in doped crystals missed measurements by more, nearly always falling short, and sometimes had the wrong sign.", "Doping only moves the Fermi level in the static crystal's bands, which is crude at 10²¹ per cm³. Phonon drag and polarons are left out, and whether the crystal can be so doped or so heated isn't calculated.", "The remaining notes are on the crystal's structure and ground state.", "The gap in r²SCAN is typically 20 to 30% too narrow, by our tests."], "caution": "Some of these results are doubtful; see the notes after them.", "values": {"net_doping_per_cm3": [1e+18, 1e+19, 1e+20, 1e+21], "seebeck_coefficient_microvolt_per_K": {"300 K": [713, 516, 327, 169], "600 K": [838, 640, 442, 252], "900 K": [891, 692, 494, 299]}, "seebeck_coefficient_with_scattering_by_density_of_states_microvolt_per_K": {"300 K": [542, 345, 162, 53], "600 K": [711, 513, 318, 149], "900 K": [801, 603, 406, 221]}, "seebeck_coefficient_by_axis_microvolt_per_K": {"best conducting": {"300 K": [706, 510, 325, 170], "600 K": [837, 639, 441, 249], "900 K": [888, 689, 491, 295]}, "second": {"300 K": [718, 520, 330, 167], "600 K": [836, 638, 440, 249], "900 K": [887, 688, 490, 294]}, "third": {"300 K": [716, 518, 327, 170], "600 K": [843, 645, 448, 260], "900 K": [900, 701, 503, 308]}}, "conductivity_over_relaxation_time_1e18_per_ohm_m_s": {"300 K": [0.009, 0.09, 0.86, 7.1], "600 K": [0.006, 0.059, 0.59, 5.6], "900 K": [0.0048, 0.048, 0.48, 4.7]}, "conductivity_over_relaxation_time_by_axis_1e18_per_ohm_m_s": {"best conducting": {"300 K": [0.01, 0.1, 0.96, 8.2], "600 K": [0.0066, 0.066, 0.65, 6.2], "900 K": [0.0053, 0.053, 0.53, 5.1]}, "second": {"300 K": [0.0098, 0.098, 0.95, 7.9], "600 K": [0.0065, 0.065, 0.64, 6.1], "900 K": [0.0052, 0.052, 0.52, 5.0]}, "third": {"300 K": [0.0072, 0.072, 0.68, 5.3], "600 K": [0.0048, 0.048, 0.47, 4.4], "900 K": [0.004, 0.04, 0.4, 3.9]}}, "fermi_level_below_the_valence_band_top_eV": {"300 K": [-0.13, -0.07, -0.01, 0.06], "600 K": [-0.36, -0.24, -0.12, 0.01], "900 K": [-0.6, -0.42, -0.25, -0.06]}, "conductivity_mass_in_electron_masses": {"300 K": [3.1, 3.1, 3.3, 3.9], "600 K": [4.7, 4.7, 4.8, 5.1], "900 K": [5.8, 5.8, 5.9, 6.0]}, "seebeck_mass_in_electron_masses": {"300 K": [5.5, 5.5, 5.9, 7.3], "600 K": [7.2, 7.2, 7.2, 7.4], "900 K": [7.2, 7.2, 7.2, 7.2]}, "highest_power_factor_over_relaxation_time_1e10_W_per_m_K2_s": {"300 K": 20, "600 K": 35, "900 K": 42}, "doping_at_that_power_factor_per_cm3": {"300 K": 1e+21, "600 K": 1e+21, "900 K": 1e+21}, "seebeck_coefficient_at_that_power_factor_microvolt_per_K": {"300 K": 169, "600 K": 252, "900 K": 299}, "gap_of_these_bands_eV": 5.81}, "structure": {"cell": {"a": 5.718, "b": 8.121, "c": 5.782, "beta": 90.16}, "sites": [["Sr", "1a", 0, 0, 0], ["Sr", "1a", 0.4846, 0, 0.507], ["Sr", "1b", 0.4981, 0.5, 0.4436], ["Ca", "1b", 0.9856, 0.5, 0.9306], ["Hf", "2c", 0.4928, 0.2525, 0.9738], ["Hf", "2c", 0.9938, 0.2519, 0.4712], ["O", "1a", 0.5635, 0, 0.9655], ["O", "1a", 0.9202, 0, 0.4485], ["O", "1b", 0.0655, 0.5, 0.5124], ["O", "1b", 0.3994, 0.5, 0.9856], ["O", "2c", 0.2092, 0.2093, 0.757], ["O", "2c", 0.2846, 0.2158, 0.2631], ["O", "2c", 0.7085, 0.2872, 0.6882], ["O", "2c", 0.7877, 0.3009, 0.1794]], "relaxed_in": "r²SCAN", "starting_structure": "a calculated one from the Materials Project"}, "ground_state": {"method": "r²SCAN", "program": "dft", "energy_above_hull_meV_per_atom": 8, "magnetic_order": "none"}, "notes_on_the_results": {"notes": ["The bands are r²SCAN's, corrected by a fit to HSE06's own levels at 39 k-points. Near the edges the fit misses a point that is left out of it by about 5 meV, on average.", "The bands have a gap of 5.81 eV, against a gap of 4.73 eV in r²SCAN with spin–orbit coupling.", "Within 0.3 eV of their top, the valence bands have maxima at Γ (one valley), at Γ (one valley, 0.04 eV lower), at the zone-boundary point k = (0.5, 0, −0.5) (one valley, 0.09 eV lower), at the zone-boundary point k = (0, 0.5, 0) (one valley, in one spin–orbit branch, 0.12 eV lower) and further off at other points. Here k is in the reciprocal axes of the conventional cell. Valleys with a barrier of under 15 meV between them count as one. Where the coupling parts the spins, a valley that is named for a point may lie beside it. Where two bands cross, the interpolation can make the crossing look like a valley.", "The sums count the calculated bands' states within 1.2 eV of the band edges, with BoltzTraP2's limit on the Fermi function's argument (fd._FD_XMAX) set to 60. For the second set, our script finds the mean squared velocity at each energy in bins of 0.005 meV, on up to eight randomly shifted k-meshes.", "BoltzTraP2 interpolated the bands from 805 k-points that symmetry leaves distinct, and misses further points near the edges by about 1 meV. The crystal's lattice planes lie up to 8.1 Å apart, so each k-point near a band edge was put on a line of 12 across the zone, at right angles to those planes. As a check, the sums were repeated with lines of half as many, and with a Fourier series that is smoother from one line to the next, each time with other random shifts. That changes the given tables of Seebeck coefficients and conductivities by 4% or less, with a coefficient's size taken as at least 86 μV/K and at most 500.", "The highest power factor is sought among the dopings of 10¹⁷ to 10²¹ per cm³ that give the coefficient the carriers' own sign, and leave the Fermi level within 0.5 eV of the gap. At 300, 600 and 900 K it is still rising at one of those limits."]}, "run_times": {"this_property": ["r²SCAN+SOC single point with band energies, 7 runs (20 atoms, 36 k-points): from 40 s (bands at 9 k-points) to 2.6 min (bands at 72 k-points) on 16 vCPUs (Intel Xeon), summing to 10 min.", "Gaussian-process model of a hybrid's correction to the bands, 3 runs: 1 to 3 s each on 4 vCPUs (AMD EPYC), summing to 6 s.", "HSE06+SOC single point with band energies, 4 runs (20 atoms, 16 k-points, light settings): from 3.3 min (bands at 6 k-points) to 3.9 min (bands at 9 k-points) on 32 vCPUs (Intel Xeon), summing to 14 min.", "r²SCAN+SOC single point with band energies, 8 runs (20 atoms, 36 k-points): from 1.9 min to 4.2 min (both of those: bands at 73 k-points) on 16 vCPUs (Intel Xeon), summing to 22 min.", "BoltzTraP2, band interpolation and Boltzmann transport, 3 runs (20 atoms, 42 bands): from 92 s (805 irreducible k-points) to 1.7 min (519 irreducible k-points) on 4 vCPUs (Intel Xeon), summing to 4.8 min.", "BoltzTraP2, band interpolation and search for valleys (20 atoms, 42 bands, 229 irreducible k-points): 5 s on 4 vCPUs (Intel Xeon).", "Together these used 17 vCPU-hours."]}}